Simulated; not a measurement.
{"formula": "IrPTe", "space_group": "P2_13", "property": "orbital make-up of the electronic states", "method": {"name": "r²SCAN, with Löwdin's projections of the states", "program": "our DFT code", "known_error": "In our tests on 61 crystals, our DFT code and VASP agreed within 0.05 eV on a centre and 1 point on a share nine times in ten, but another choice of orbitals often changes a share by 10 to 60% of itself, and typically moves a centre by 0.1 eV, or by 0.3 for an early metal's d and 0.7 for a metal's p."}, "notes": ["Our DFT code projects the states on free atoms' orbitals, made orthogonal by Löwdin's method, and our own script averages over energy, so counts and shares are approximate.", "A shell's centre is the mean energy of the middle 80% of its filled states, over all its element's atoms, and its marks are the means around their 10% and 90% points. Its count includes its share of the bonds, so a formally empty shell has one too.", "Energies are from the valence-band top, and states are counted down to −12 eV, or −17 for P 3p, Te 5s and Te 5p. A shell may have gaps between its marks, so its centre is a mean and needn't be a level. Weight in a distant band can pull a mark far out, and the centre too.", "The shares of the highest filled and the lowest empty state are means over any states that are degenerate with them. Those within 0.3 eV can differ, since a flatter band nearby can outweigh that state.", "The rest of the states lies in shells that aren't named, such as most elements' outer s, or in no orbital, as between the atoms. Most metals' empty p shells aren't projected on, so their neighbours' counts and shares take in part of that weight.", "These states are calculated without spin–orbit coupling, which would split Ir 5d and Te 5p."], "caution": "The crystal's structure or ground state is in some doubt; see the notes after the results.", "values": {"filled_shells": {"Ir 5d": {"electrons_per_atom": 8.0, "centre_eV": -2.86, "lower_mark_eV": -5.6, "upper_mark_eV": -1.1}, "P 3p": {"electrons_per_atom": 3.5, "centre_eV": -3.75, "lower_mark_eV": -7.2, "upper_mark_eV": -0.9}, "Te 5s": {"electrons_per_atom": 1.8, "centre_eV": -11.88, "lower_mark_eV": -13.7, "upper_mark_eV": -6.3}, "Te 5p": {"electrons_per_atom": 3.9, "centre_eV": -3.94, "lower_mark_eV": -7.5, "upper_mark_eV": -0.8}}, "shares_within_0.3_eV_of_the_valence_band_top_percent": {"Te 5p": 38, "P 3p": 29, "Ir 5d": 24, "the rest": 8}, "shares_within_0.3_eV_of_the_conduction_band_bottom_percent": {"P 3p": 35, "Te 5p": 31, "Ir 5d": 18, "Te 5s": 2, "the rest": 14}, "shares_of_the_highest_filled_state_percent": {"Te 5p": 42, "P 3p": 33, "Ir 5d": 16, "the rest": 8}, "shares_of_the_lowest_empty_state_percent": {"P 3p": 46, "Te 5p": 41, "Ir 5d": 2, "Te 5s": 1, "the rest": 11}}, "structure": {"cell": {"a": 6.063}, "sites": [["Ir", "4a", 0.2702, 0.2702, 0.2702], ["P", "4a", 0.8686, 0.8686, 0.8686], ["Te", "4a", 0.6295, 0.6295, 0.6295]], "relaxed_in": "r²SCAN", "starting_structure": "a calculated one from the Alexandria database"}, "ground_state": {"method": "r²SCAN", "program": "our DFT code", "energy_above_hull_meV_per_atom": 7, "magnetic_order": "none"}, "notes_on_the_results": {"notes": ["The remaining notes are on the crystal's structure and ground state.", "Learned potentials relaxed some other structures of this formula and put them higher, and DFT didn't calculate them, so one may still be lower.", "Without spin–orbit coupling, a narrow gap in r²SCAN of a compound of Sb, Te, Hg or Tl can be too wide as well as too narrow."]}, "run_times": {"this_property": ["Our DFT code, r²SCAN single point with density of states (12 atoms, 4×4×4 k-mesh, 9×9×9 k-mesh for the density of states): 12 s on 16 vCPUs (AMD EPYC)."]}}